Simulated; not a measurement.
{"formula": "KAg2BiCl6", "space_group": "R3", "property": "refractive index and optical absorption", "method": {"name": "r²SCAN with spin–orbit coupling, by independent particles, with the shift that would give HSE06's gap without the coupling, and without excitons, local fields or phonons", "program": "dft", "known_error": "In our tests it missed 15 measured gaps of compounds of Tl, Pb or Bi by 0.4 eV on average, mostly too low, and eight refractive indices were 4% too high."}, "notes": ["Each transition is smeared by 0.1 eV, which limits how well an onset is placed.", "The remaining notes are on the crystal's structure and ground state.", "r²SCAN+rVV10 puts Cu's and Ag's filled d levels too high, so such a compound's gap is typically 1 to 2 eV too narrow, and can close.", "With spin–orbit coupling a gap in r²SCAN+rVV10 is usually too narrow, so it needn't be nearer the real one than the gap without."], "values": {"refractive_index_at_long_wavelengths": 1.95, "electronic_permittivity": 3.81, "refractive_index_at_589_nm": 2.03, "refractive_index_at_589_nm_by_polarisation": {"across c": 2.04, "along c": 2.0}, "birefringence_at_long_wavelengths": 0.03, "birefringence_at_589_nm": 0.04, "abbe_number": 14, "onset_of_direct_absorption_at_1_per_μm_eV": 3.09, "onset_above_band_gap_eV": 0.08, "onset_of_direct_absorption_at_10_per_μm_eV": 3.83, "direct_absorption_at_589_nm_per_μm": 0, "efficiency_of_an_ideal_solar_cell_0.5_μm_thick_by_direct_absorption_percent": 3.4}, "structure": {"cell": {"a": 7.091, "c": 18.785}, "sites": [["K", "3a", 0, 0, 0], ["Ag", "3a", 0, 0, 0.1995], ["Ag", "3a", 0, 0, 0.7204], ["Bi", "3a", 0, 0, 0.5203], ["Cl", "9b", 0.0141, 0.3409, 0.7831], ["Cl", "9b", 0.0788, 0.7273, 0.279]], "relaxed_in": "r²SCAN+rVV10", "starting_structure": "a calculated one from the Alexandria database"}, "ground_state": {"method": "r²SCAN+rVV10", "program": "dft", "energy_above_hull_meV_per_atom": 34, "magnetic_order": "none"}, "notes_on_the_results": {"notes": ["Every transition is moved up by 0.96 eV, which without the coupling would make the least direct gap 4.01 eV, as in HSE06. The coupling narrows r²SCAN's least direct gap by 0.92 eV, to 2.13 eV, which the shift makes 3.09 eV. It narrows r²SCAN's band gap by 0.94 eV, and the same change turns the 3.95 eV in HSE06 into 3.01 eV.", "All polarisations reach 1 per μm together, at 3.09 eV.", "Up to 10 eV, the mean ε₂, smoothed by 0.1 eV, has peaks of 2.0 at 4.0 eV, 4.1 at 6.0 eV and 3.8 at 7.7 eV.", "Sunlight (AM1.5G) offers 1.8 mA/cm² above the band gap of 3.01 eV, of which a film 500 nm thick on a mirror, with no reflection at its front, absorbs 1.4 by direct transitions. With only the radiative loss of a perfect absorber with that gap, a film's efficiency would be 3.4%.", "Without the coupling, by the same functional and shift, absorption would reach 1 per μm at 4.12 eV, which is 0.17 eV above its band gap of 3.95 eV; the spread between polarisations would be 0.25 eV; the index at 589 nm would be 1.97; the Abbe number would be 22.8; a film's efficiency would be 0.0%."]}, "run_times": {"this_property": ["r²SCAN single point, 2 runs (10 atoms): 6 s (50 k-points) and 11 s (162 k-points) on 4 vCPUs (AMD EPYC).", "r²SCAN single point with band energies, 3 runs (10 atoms, 50 k-points): from 11 s (bands at 41 k-points) to 16 s (bands at 13 k-points) on 4 vCPUs, summing to 39 s.", "HSE06 single point with band energies (10 atoms, 25 k-points, bands at 4 k-points): 31 s on 16 vCPUs (AMD EPYC).", "r²SCAN+SOC single point with band energies (10 atoms, 50 k-points, with a search for the band edges over many further k-points): 15 s on 16 vCPUs (Intel Xeon).", "r²SCAN+SOC single point with independent-particle optics (10 atoms, 4×4×4 k-mesh, 12×12×12 k-mesh for the optics, 204 bands): 4.8 min on 16 vCPUs (AMD EPYC).", "r²SCAN single point with independent-particle optics (10 atoms, 4×4×4 k-mesh, 12×12×12 k-mesh for the optics, 102 bands): 59 s on 16 vCPUs (AMD EPYC).", "r²SCAN single point with independent-particle optics (10 atoms, 4×4×4 k-mesh, 102 bands, k·p interpolation between the k-points): 34 s on 4 vCPUs (AMD EPYC).", "Together these used 1.8 vCPU-hours."]}}